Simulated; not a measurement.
{"material": "amorphous SiO₂/largely crystalline HfO₂ with an oxide layer of Sm", "family": "dipole layers between amorphous silica and largely crystalline hafnia", "design": {"dopant": "Sm", "codopant": null, "share": 50}, "added_cations_1e14_per_cm2": {"Sm": 7.26}, "method": "Learned potentials made this structure. NEP89 quenched the two films, and PET-MAD relaxed them, and then, with every mass set to 25 u, melted the middle of the stack at 5000 K, held it at 3200 K for 4.5 ps, cooled it to 1400 K in 9 ps and then to 100 K, and relaxed it. r²SCAN in our DFT code at 500 eV (PAW, Γ point, dipole correction) then relaxed it for up to 12 steps, towards 0.12 eV/Å. Atoms tagged 0 stayed where the potentials put them, and those tagged 2 moved as one body. The undoped stacks' and crystalline oxides' values were calculated beforehand in our DFT code, with the same PAW files. A threshold shift is the vacuum step of a blank, which is the same stack with a layer of HfO₂, less this stack's. The learned potential is poor for open 4f shells, so it melted Y in place of Sm, and only the DFT relaxation tells the two apart. There Sm is trivalent, with its 4f electrons held in the core, so their levels are left out of the gap.", "check_against_measurements": "This method missed its check: for six elements, differences between mean shifts were 0.32 V off, where 0.25 was allowed and predicting no change gives 0.44. That supports a large change's direction, and not its size. The other quantities are unchecked. No measured shift was compared for Sm.", "limits": "There is no silicon channel, gate metal or fixed charge, and the layer was put at the interface by hand. The potentials have no explicit long-range electrostatics. PET-MAD's energies favour large dipoles more than r²SCAN's do, so it probably exaggerates differences between layers. The slab's free faces can set its gap. The melt's height is fixed by an assumed volume for each oxide, which the added thickness mostly repeats.", "note": "This is one small glass. Its step scatters from glass to glass by 0.6 to 1.2 V, depending on the layer, so only the mean of many is a prediction. A state's shares are as our DFT code divides it among the atoms, and another division would give other shares.", "caution": "Some of these results are doubtful; see the notes after them.", "zero_of_the_shifts": "The blank only adds HfO₂ to HfO₂, which should shift nothing, yet its vacuum step lies 0.26 ± 0.05 V from that of the stack with no layer, for an unknown cause. So the zero of these shifts is unsure by about that much, and those from the blank were mostly more negative than the measured ones.", "threshold_shift_of_all_cells_V": {"mean": -0.612, "standard_error": 0.08, "cells": 127, "mean_from_the_stack_with_no_layer": -0.344}, "r2SCAN": {"vacuum_step_hafnia_less_silica_eV": -1.143, "slab_gap_eV": 3.225, "highest_filled_state_shares": {"Si": 0.0, "O": 0.94, "Hf": 0.06, "Sm": 0.0}, "lowest_empty_state_shares": {"Si": 0.0, "O": 0.37, "Hf": 0.63, "Sm": 0.0}, "threshold_shift_V": -0.018, "largest_force_left_eV_per_angstrom": 0.403, "dopants": {"Sm": {"effective_coordination_number": 5.63, "oxygen_bond_angstrom": 2.35, "share_of_its_oxygens_on_Si": 0.39, "share_of_its_oxygens_on_Hf": 0.68}}, "Si_O_Si_bridges": 40, "oxygens_on_one_Si": 16, "O_O_bonds": 0}, "structure_from_the_learned_potentials": {"cell_angstrom": [10.5, 10.5, 30.0], "elements": "Si Si O O Si O Si O Si Si O O O O O O Si O O Si O O Si O O O O O Si O O O O Si O O Si Si O O Si O Si Si O O Si Si O O O O O O Si O O O O O O O Si O O Si O Si Si O O Si O O O O O O Hf O Hf O O O Hf O O O O O O O Hf O O Hf O O O Hf O Hf Hf Hf Hf O Hf O Hf Hf O Hf O O O O O Hf O O Hf Hf O O Hf Hf O O O O O O O O O Hf Hf O O O Hf O Hf Hf Sm Sm Sm O O O O O O O O Sm O Sm O Sm O Sm O Sm", "tags": "01010000111000011101111001001111111001100001110001010110001110011110111022211112211121111122122211112122122121122121211221212111121112221121111211111111111111111111", "positions_angstrom": [[4.026, 0.804, 6.337], [8.175, 3.646, 11.869], [7.85, 9.579, 5.491], [6.709, 7.184, 10.261], [6.425, 9.243, 6.248], [7.815, 1.216, 8.705], [9.622, 6.257, 6.166], [5.628, 2.714, 8.984], [4.444, 0.894, 14.556], [2.65, 2.275, 11.048], [0.36, 5.397, 12.706], [0.784, 2.546, 5.646], [5.471, 4.987, 5.697], [0.204, 5.222, 5.466], [9.85, 6.064, 7.785], [4.336, 7.42, 8.782], [6.728, 1.83, 9.766], [2.249, 9.398, 9.336], [6.724, 6.075, 7.758], [5.751, 6.581, 9.061], [0.221, 4.625, 10.107], [3.654, 3.403, 10.434], [0.409, 4.18, 11.704], [9.876, 7.841, 5.819], [8.093, 5.905, 5.656], [7.569, 10.076, 12.468], [2.8, 4.302, 5.585], [1.184, 4.244, 7.659], [7.592, 6.666, 11.587], [6.017, 0.712, 10.7], [1.648, 6.59, 8.871], [1.869, 1.727, 9.703], [7.505, 3.272, 13.265], [4.624, 3.913, 9.282], [5.253, 5.262, 9.942], [3.598, 0.368, 7.87], [8.024, 10.09, 8.614], [2.732, 7.732, 9.398], [6.621, 6.469, 12.875], [4.524, 2.376, 6.181], [1.084, 0.961, 5.949], [5.212, 10.276, 5.864], [9.383, 9.387, 6.061], [8.826, 9.372, 11.627], [9.702, 3.093, 11.984], [3.199, 0.974, 11.754], [1.238, 4.073, 6.047], [2.177, 0.593, 8.659], [4.113, 4.438, 7.838], [10.195, 7.552, 16.703], [6.049, 7.687, 5.85], [2.915, 7.523, 10.998], [2.629, 0.649, 5.468], [8.427, 9.564, 10.066], [5.966, 10.372, 12.114], [6.734, 9.429, 7.851], [9.28, 9.691, 7.666], [1.032, 0.646, 7.537], [7.51, 2.868, 10.657], [1.691, 3.216, 11.92], [10.092, 10.139, 12.226], [10.432, 10.447, 5.368], [4.257, 4.004, 6.28], [5.633, 0.735, 13.455], [8.228, 5.197, 11.37], [0.049, 8.821, 15.682], [9.366, 9.77, 15.208], [0.467, 5.274, 8.679], [3.598, 3.866, 14.606], [8.75, 7.761, 11.857], [4.989, 9.108, 11.978], [6.55, 6.152, 6.164], [5.323, 9.885, 23.82], [7.789, 8.466, 22.478], [2.773, 10.009, 23.934], [10.089, 2.163, 18.22], [10.145, 10.094, 19.162], [10.436, 1.042, 21.868], [4.391, 5.814, 17.201], [10.296, 10.037, 23.977], [9.625, 1.462, 23.624], [5.182, 4.263, 18.577], [10.492, 8.323, 21.87], [8.299, 4.716, 18.304], [9.392, 4.8, 23.491], [2.068, 8.285, 18.475], [9.832, 2.4, 15.238], [4.509, 6.762, 18.934], [5.792, 1.225, 18.567], [10.371, 5.121, 21.758], [2.884, 6.666, 23.861], [7.813, 4.614, 22.307], [5.727, 9.798, 17.56], [0.388, 3.125, 23.77], [8.258, 6.492, 23.952], [6.544, 10.07, 22.251], [2.125, 4.375, 14.758], [2.683, 4.892, 18.437], [5.294, 4.539, 21.86], [2.943, 8.428, 15.444], [5.352, 1.41, 22.015], [3.547, 8.19, 20.086], [4.028, 8.348, 23.372], [1.718, 3.121, 22.245], [9.27, 3.459, 16.76], [2.54, 8.376, 21.958], [1.429, 10.072, 22.327], [0.598, 2.972, 20.431], [4.08, 1.162, 23.625], [9.375, 1.449, 20.056], [2.09, 6.514, 20.22], [9.45, 8.141, 23.529], [0.198, 6.552, 23.833], [4.493, 6.82, 21.457], [2.618, 4.914, 22.017], [4.334, 9.653, 18.888], [5.605, 1.852, 24.632], [4.032, 5.063, 20.23], [7.236, 3.107, 16.324], [8.475, 3.072, 24.333], [6.754, 6.44, 22.434], [8.787, 4.966, 20.213], [7.863, 0.982, 22.903], [8.312, 3.001, 20.41], [4.147, 5.049, 23.526], [1.224, 6.437, 18.265], [3.164, 3.135, 20.267], [2.203, 10.11, 20.328], [4.679, 8.569, 16.409], [3.304, 3.126, 23.695], [7.874, 10.484, 20.529], [7.589, 6.576, 20.566], [6.174, 6.097, 16.348], [5.376, 6.878, 23.808], [2.558, 1.258, 22.103], [1.511, 6.576, 22.263], [5.621, 2.733, 17.309], [4.873, 9.293, 21.408], [5.836, 4.405, 24.312], [2.46, 1.441, 18.259], [1.547, 3.165, 18.698], [0.46, 4.572, 17.406], [1.437, 10.172, 18.394], [6.665, 2.919, 23.393], [8.707, 8.568, 19.93], [8.159, 6.606, 17.24], [4.483, 6.555, 12.3], [2.592, 6.618, 16.456], [1.308, 9.672, 16.381], [4.586, 4.769, 13.662], [4.41, 3.947, 16.084], [7.315, 8.646, 18.094], [8.882, 5.244, 15.544], [0.924, 8.044, 14.529], [3.394, 7.631, 13.722], [2.787, 9.421, 12.236], [5.144, 0.917, 16.066], [4.049, 1.074, 20.129], [9.908, 6.604, 19.232], [6.762, 4.81, 14.614], [3.715, 2.295, 14.274], [9.142, 0.983, 13.855], [3.345, 10.208, 14.386], [0.558, 5.774, 14.794]]}, "structure_after_r2SCAN": {"cell_angstrom": [10.5, 10.5, 30.0], "elements": "Si Si O O Si O Si O Si Si O O O O O O Si O O Si O O Si O O O O O Si O O O O Si O O Si Si O O Si O Si Si O O Si Si O O O O O O Si O O O O O O O Si O O Si O Si Si O O Si O O O O O O Hf O Hf O O O Hf O O O O O O O Hf O O Hf O O O Hf O Hf Hf Hf Hf O Hf O Hf Hf O Hf O O O O O Hf O O Hf Hf O O Hf Hf O O O O O O O O O Hf Hf O O O Hf O Hf Hf Sm Sm Sm O O O O O O O O Sm O Sm O Sm O Sm O Sm", "tags": "01010000111000011101111001001111111001100001110001010110001110011110111022211112211121111122122211112122122121122121211221212111121112221121111211111111111111111111", "positions_angstrom": [[4.026, 0.804, 6.337], [8.134, 3.818, 11.778], [7.85, 9.579, 5.491], [6.707, 7.292, 10.211], [6.425, 9.243, 6.248], [7.815, 1.216, 8.705], [9.622, 6.257, 6.166], [5.628, 2.714, 8.984], [4.361, 1.243, 14.434], [2.611, 2.338, 11.026], [0.414, 5.624, 12.574], [0.784, 2.546, 5.646], [5.471, 4.987, 5.697], [0.204, 5.222, 5.466], [9.85, 6.064, 7.785], [4.287, 7.429, 8.917], [6.771, 1.893, 9.754], [2.153, 9.441, 9.261], [6.724, 6.075, 7.758], [5.745, 6.599, 9.065], [0.165, 4.627, 10.086], [3.653, 3.434, 10.428], [0.41, 4.32, 11.692], [9.876, 7.841, 5.819], [8.093, 5.905, 5.656], [7.609, 10.239, 12.459], [2.8, 4.302, 5.585], [1.184, 4.244, 7.659], [7.597, 6.831, 11.539], [6.044, 0.858, 10.753], [1.628, 6.592, 8.885], [1.873, 1.768, 9.665], [7.39, 3.428, 13.138], [4.641, 3.931, 9.285], [5.324, 5.26, 9.923], [3.598, 0.368, 7.87], [8.024, 10.09, 8.614], [2.636, 7.798, 9.412], [6.642, 6.696, 12.826], [4.524, 2.376, 6.181], [1.084, 0.961, 5.949], [5.212, 10.276, 5.864], [9.383, 9.387, 6.061], [8.845, 9.499, 11.628], [9.661, 3.3, 12.074], [3.054, 1.031, 11.793], [1.238, 4.073, 6.047], [2.177, 0.593, 8.659], [4.113, 4.438, 7.838], [10.108, 8.016, 16.52], [6.049, 7.687, 5.85], [2.649, 7.734, 11.026], [2.629, 0.649, 5.468], [8.419, 9.604, 10.071], [5.969, 10.496, 12.144], [6.734, 9.429, 7.851], [9.28, 9.691, 7.666], [1.032, 0.646, 7.537], [7.643, 2.969, 10.534], [1.642, 3.3, 11.879], [10.202, 10.236, 12.101], [10.432, 10.447, 5.368], [4.257, 4.004, 6.28], [5.627, 0.896, 13.467], [8.204, 5.355, 11.298], [-0.122, 9.322, 15.525], [9.116, 10.182, 15.11], [0.467, 5.274, 8.679], [3.456, 4.213, 14.518], [8.784, 7.887, 11.864], [5.031, 9.232, 12.02], [6.55, 6.152, 6.164], [5.03, 10.497, 23.711], [7.495, 9.078, 22.368], [2.48, 10.62, 23.824], [9.855, 2.726, 18.149], [9.882, 10.702, 19.032], [10.142, 1.652, 21.76], [4.17, 6.301, 17.102], [10.003, 10.648, 23.867], [9.331, 2.074, 23.514], [4.933, 4.77, 18.513], [10.204, 8.936, 21.769], [8.058, 5.224, 18.191], [9.098, 5.411, 23.381], [1.825, 8.858, 18.286], [9.674, 2.848, 15.214], [4.224, 7.298, 18.822], [5.597, 1.714, 18.478], [10.068, 5.751, 21.652], [2.591, 7.278, 23.752], [7.519, 5.226, 22.197], [5.491, 10.311, 17.436], [0.095, 3.737, 23.661], [7.964, 7.103, 23.842], [6.251, 10.682, 22.141], [1.942, 4.55, 14.723], [2.432, 5.458, 18.358], [5.005, 5.123, 21.761], [2.772, 8.918, 15.426], [5.059, 2.021, 21.905], [3.257, 8.76, 19.956], [3.734, 8.96, 23.262], [1.424, 3.733, 22.135], [9.066, 3.97, 16.674], [2.247, 8.987, 21.848], [1.136, 10.683, 22.218], [0.276, 3.615, 20.334], [3.786, 1.774, 23.515], [9.091, 2.037, 19.96], [1.791, 7.138, 20.105], [9.156, 8.753, 23.419], [-0.096, 7.163, 23.723], [4.202, 7.412, 21.356], [2.325, 5.525, 21.907], [4.054, 10.181, 18.723], [5.312, 2.464, 24.523], [3.761, 5.638, 20.131], [7.067, 3.502, 16.276], [8.182, 3.683, 24.223], [6.46, 7.052, 22.324], [8.502, 5.52, 20.106], [7.57, 1.593, 22.793], [8.002, 3.571, 20.32], [3.854, 5.661, 23.416], [0.977, 7.002, 18.138], [2.826, 3.744, 20.192], [1.901, 10.673, 20.191], [4.509, 8.943, 16.352], [3.01, 3.738, 23.585], [7.583, 11.115, 20.433], [7.286, 7.121, 20.446], [5.94, 6.495, 16.234], [5.083, 7.49, 23.698], [2.264, 1.869, 21.993], [1.218, 7.187, 22.154], [5.441, 3.239, 17.27], [4.589, 9.894, 21.284], [5.542, 5.016, 24.203], [2.18, 2.027, 18.131], [1.283, 3.749, 18.613], [0.242, 5.116, 17.274], [1.159, 10.76, 18.25], [6.372, 3.531, 23.283], [8.433, 9.133, 19.847], [7.956, 7.156, 17.069], [4.426, 7.069, 12.258], [2.364, 7.059, 16.327], [1.078, 10.218, 16.242], [4.373, 5.218, 13.628], [4.214, 4.34, 16.019], [7.081, 9.222, 17.958], [8.72, 5.668, 15.407], [0.768, 8.642, 14.322], [3.131, 8.021, 13.736], [2.047, 9.604, 12.311], [4.982, 1.354, 15.982], [3.791, 1.642, 20.002], [9.641, 7.13, 19.074], [6.573, 5.092, 14.502], [3.813, 2.706, 14.048], [8.99, 1.479, 13.743], [3.177, 10.642, 14.368], [0.494, 6.162, 14.711]]}, "notes_on_the_results": {"known_limit": "Where our DFT code holds a lanthanide's 4f shell in the core, it uses pslibrary's PAW files with an added f projector. That projector was set by agreement with VASP, so a repeat in VASP isn't wholly independent. "}, "run_times": ["melt and quench of 2 cells with the learned potential PET-MAD, 64 runs (164 atoms): 2,172 to 5,386 s each on 4 vCPUs (AMD EPYC, Intel Xeon).", "r²SCAN relaxation in our DFT code, 128 runs (164 atoms): 154 to 1,190 s each on 16 vCPUs (AMD EPYC, Intel Xeon).", "HSE06 single point in our DFT code, 4 runs (164 atoms): 457 to 624 s each on 16 vCPUs (AMD EPYC)."]}